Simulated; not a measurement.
{"formula": "CaCuGa", "space_group": "Pnma", "property": "relaxed structure and formation energy", "method": {"name": "r²SCAN", "program": "dft", "known_error": "On alloys and other crystals with few anions or none in our tests, it missed measured formation enthalpies by 0.05 eV per atom and volumes by 1.5% on average. Its competing phases and elements may have used any of our builds. Put on one zero, their energies agreed within 0.13 meV per atom in nine of ten, but about one magnetic run in fifty ended in another state."}, "notes": ["A learned potential took the relaxation's first steps, and DFT finished it. No distortion of lower symmetry was looked for, except any that an order of spins or orbitals brings, so the crystal may be unstable against one.", "The hull is built from a list of measured and predicted phases of these elements, in the same method. Most of those were relaxed by a learned potential and then loosely by DFT, which in a few left the potential's cell as it was.", "In our tests the cohesive energies of 22 transition metals missed by 0.4 eV per atom on average, and a compound carries its elements' errors in proportion.", "The states at the Fermi level are averaged over about 0.1 eV.", "The formation energy is relative to fcc Ca, fcc Cu and α-Ga."], "structure": {"cell": {"a": 7.184, "b": 4.431, "c": 7.284}, "sites": [["Ca", "4c", 0.0102, 0.25, 0.1925], ["Cu", "4c", 0.3114, 0.25, 0.9078], ["Ga", "4c", 0.1763, 0.25, 0.5831]], "relaxed_in": "r²SCAN", "before_relaxation": {"source": "a calculated one from the Open Quantum Materials Database", "space_group": "Pnma", "cell": {"a": 7.187, "b": 4.456, "c": 7.38}, "sites": [["Ca", "4c", 0.0099, 0.25, 0.1931], ["Cu", "4c", 0.3092, 0.25, 0.9073], ["Ga", "4c", 0.1764, 0.25, 0.5825]]}}, "values": {"formation_energy_eV_per_atom": -0.384, "energy_above_hull_meV_per_atom": 0, "cohesive_energy_eV_per_atom": 3.32, "band_gap_eV": 0.0, "states_at_fermi_level_per_eV_per_atom": 0.41, "unenhanced_sommerfeld_coefficient_mJ_per_K2_per_mol_of_atoms": 0.97, "density_g_per_cm3": 4.97, "volume_Å3_per_atom": 19.32, "magnetic_order": "none", "dimensions_of_bonding": 3, "is_polar": false, "nearest_neighbours_Å": {"Cu–Ga": 2.56, "Ca–Cu": 3.0}, "neighbours": {"Ca": "6 Cu (3 at 3.00, 1 at 3.24 and 2 at 3.28 Å), 6 Ga at 3.06 to 3.26 Å and 2 Ca at 3.58 Å", "Cu": "4 Ga (3 at 2.56 and 1 at 2.62 Å) and 6 Ca (3 at 3.00, 1 at 3.24 and 2 at 3.28 Å)", "Ga": "4 Cu (3 at 2.56 and 1 at 2.62 Å) and 6 Ca at 3.06 to 3.26 Å"}, "shortest_distances_of_other_pairs_Å": {"Ga–Ga": 3.58, "Cu–Cu": 3.75}, "lowest_mixture_of_other_formulas": [{"formula": "Ca3Cu4Ga2", "space_group": "C2/m", "share_of_atoms": 0.6, "formation_energy_eV_per_atom": -0.309, "structure_is_from": "OQMD"}, {"formula": "Ca2CuGa3", "space_group": "Cm", "share_of_atoms": 0.4, "formation_energy_eV_per_atom": -0.496, "structure_is_from": "Alexandria"}], "energy_above_that_mixture_meV_per_atom": 0}, "notes_on_the_results": {"notes": ["Another structure of this formula, one built by analogy with a form of EuCuGa, in space group Imm2, lies 5 meV per atom below the crystal, which counts as a tie, and has nearly the same volume.", "The relaxed crystal is itself among the listed phases, one built by analogy with a form of CaAuGa.", "No lower state came from starting with parallel or opposed spins."]}, "run_times": {"relaxation_and_ground_state": ["The learned potential PET-MAD, first guess at the structure, which DFT may not use (12 atoms): 16 s on 4 vCPUs (AMD EPYC).", "r²SCAN single point, 8 runs (12 atoms): from 13 s (144 k-points, light settings) to 33 s (144 k-points, spin-polarised, light settings) on 4 vCPUs (AMD EPYC), summing to 2.9 min.", "r²SCAN single point, 4 runs: from 9 s (12 atoms, 144 k-points, spin-polarised, light settings) to 26 s (24 atoms, 80 k-points, spin-polarised, light settings) on 16 vCPUs (AMD EPYC), summing to 70 s.", "r²SCAN relaxation (12 atoms, 160 k-points, 5 steps): 11 s on 16 vCPUs (AMD EPYC).", "r²SCAN single point with band energies (12 atoms, 192 k-points, bands at 190 k-points): 15 s on 16 vCPUs (AMD EPYC).", "Together these used 38 vCPU-minutes."]}}